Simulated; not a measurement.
{"formula": "LaAuSe2", "space_group": "Pbcm", "property": "Mössbauer parameters", "of": {"nucleus": "197Au"}, "method": {"name": "r²SCAN+rVV10", "program": "dft", "known_error": "Those of linear gold(I) were 11 to 38% too small, and those of square-planar gold(III) up to 1.9 mm/s off, most of all where the measured one is near zero."}, "notes": ["Spin–orbit coupling is left out, which can move the gradients at and beside Au. In our tests it moved some heavy elements' by next to nothing, and Bi's in Bi₂Se₃ by over half.", "The remaining notes are on the crystal's structure and ground state.", "The gap in r²SCAN+rVV10 is typically 20 to 30% too narrow, by our tests."], "structure": {"cell": {"a": 6.462, "b": 7.595, "c": 8.062}, "sites": [["La", "4d", 0.1686, 0.0393, 0.25], ["Au", "4c", 0.4946, 0.25, 0], ["Se", "4c", 0.9161, 0.25, 0], ["Se", "4d", 0.3746, 0.4167, 0.25]], "relaxed_in": "r²SCAN+rVV10", "starting_structure": "a calculated one from the Alexandria database"}, "values": {"sites": {"Au": {"isomer_shift_mm_per_s": null, "quadrupole_splitting_mm_per_s": 4.39, "Vzz_1e21_V_per_m2": 40.0, "asymmetry": 0.46, "Vzz_axis": "at 88° to its shortest bond (to Se)"}}}, "ground_state": {"method": "r²SCAN+rVV10", "program": "dft", "energy_above_hull_meV_per_atom": 52, "magnetic_order": "none"}, "notes_on_the_results": {"notes": ["The parameters are for atoms at rest. Velocities are for the γ ray of 77.3 keV. The splitting has the sign of eQVzz, for the ground level's tabulated quadrupole moment Q of +547 mb (Stone, IAEA, INDC(NDS)-0833, 2021).", "At Au the isomer shift comes out as +1.29 mm/s.", "By Löwdin's projections in the DFT code, Au's d orbitals hold 9.67 electrons, and dxy + dx²−y² − (dxz + dyz)/2 − dz² is −0.05, with z along the axis of Vzz. These counts move charge from anions to cations, so they compare only between sites with like neighbours, and to about 0.03 electron. A positive imbalance makes Vzz more positive, but uneven p orbitals, which aren't counted, often outweigh it.", "The isomer shift is against a source in Pt, from the density at the nucleus by a straight line that is fitted to the measured shifts of 12 sites. It misses those by nearly a fifth of their range, so the shift isn't given as a value."]}, "run_times": {"this_property": ["r²SCAN+rVV10 single point with electric field gradients (16 atoms, 96 k-points): 86 s on 4 vCPUs (Intel Xeon).", "r²SCAN+rVV10 single point (16 atoms, 96 k-points): 42 s on 4 vCPUs (AMD EPYC).", "Together these used 8.5 vCPU-minutes."]}}